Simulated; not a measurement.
{"formula": "Sr4Ag2Mn3O8Se2", "space_group": "I4/mmm", "property": "band gap", "method": {"name": "HSE06, without phonons or spin–orbit coupling", "program": "dft", "known_error": "In our tests HSE06 left no gap in two magnets that are measured to have one of about 1 eV or more."}, "notes": ["The calculation keeps the crystal's symmetry, so it could miss a gap that needs orbitals or charges to order, or atoms to pair.", "The remaining notes are on the crystal's structure and ground state.", "Without a U, r²SCAN can turn an insulating oxide or halide with moments into a metal.", "r²SCAN can give a metal moments that are too large, or that the real one lacks, and can choose the wrong order."], "caution": "The crystal's structure or ground state is in some doubt; see the notes after the results.", "structure": {"cell": {"a": 3.909, "c": 36.598}, "sites": [["Ag", "4d", 0, 0.5, 0.25], ["Sr", "4e", 0, 0, 0.3454], ["Sr", "4e", 0, 0, 0.4496], ["Mn", "2a", 0, 0, 0], ["Mn", "4e", 0, 0, 0.104], ["O", "4c", 0, 0.5, 0], ["O", "4e", 0, 0, 0.0527], ["O", "8g", 0, 0.5, 0.1109], ["Se", "4e", 0, 0, 0.1964]], "relaxed_in": "r²SCAN", "starting_structure": "a calculated one from the Open Quantum Materials Database"}, "values": {"band_gap_eV": 0.0}, "ground_state": {"method": "r²SCAN", "program": "dft", "energy_above_hull_meV_per_atom": 36, "band_gap_eV": 0.0, "magnetic_order": "ferromagnetic", "kind_of_order_is_decided_in_this_method": false}, "notes_on_the_results": {"notes": ["It isn't counted as a half-metal in HSE06: the minority spin has a gap of 2.29 eV, but the Fermi level lies at or beyond its lower edge.", "The remaining notes are on the crystal's structure and ground state.", "The magnetic order is undecided, since the lowest states are too close to rank with confidence.", "The Mn ions lie on a symmetry axis and, by a rough count from the net moment, may have their d level partly filled, and no run started from a Jahn–Teller distortion that alternates from ion to ion. So r²SCAN could have missed a gap that needs such a distortion, or an order of the orbitals or charges."]}, "run_times": {"this_property": ["HSE06 single point with band energies, 2 runs (19 atoms, 49 k-points, bands at 10 k-points, spin-polarised): 64 to 80 s each on 16 vCPUs.", "PBEsol+U single point, 6 runs (19 atoms, 25 k-points, spin-polarised): 11 to 23 s each on 4 vCPUs (Intel Xeon), summing to 98 s.", "PBEsol+U search for the lowest filling of the orbitals (19 atoms, 25 k-points, spin-polarised, light settings): 4.0 min on 4 vCPUs (Intel Xeon).", "Together these used 61 vCPU-minutes."]}}